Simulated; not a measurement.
{"formula": "YScPd4Al2", "space_group": "P-6m2", "property": "electric field gradients and quadrupole couplings", "method": {"name": "r²SCAN", "program": "our DFT code", "known_error": "In our tests on 74 crystals, 83 quadrupole couplings of various elements lay typically 10% from the measured ones, and within 25% four times in five, though small ones can be far off."}, "notes": ["The gradients are for atoms at rest. Vzz is the tensor's principal value of largest size. A coupling is the size of eQVzz/h, for the isotope's tabulated quadrupole moment Q (Stone, IAEA, INDC(NDS)-0833, 2021). A site's number counts its element's sites in the structure's order."], "caution": "Some of these results are doubtful; see the notes after them.", "values": {"sites": {"Y": {"Vzz_1e21_V_per_m2": -6.09, "asymmetry": 0.0}, "Sc": {"Vzz_1e21_V_per_m2": -2.61, "asymmetry": 0.0, "isotope": "45Sc", "quadrupole_coupling_size_MHz": 13.9, "highest_NQR_line_MHz": 2.97}, "Pd1": {"Vzz_1e21_V_per_m2": -3.79, "asymmetry": 0.0, "isotope": "105Pd", "quadrupole_coupling_size_MHz": 60.6, "highest_NQR_line_MHz": 18.2}, "Pd2": {"Vzz_1e21_V_per_m2": -0.42, "asymmetry": 0.0, "isotope": "105Pd", "quadrupole_coupling_size_MHz": 6.77, "highest_NQR_line_MHz": 2.03}, "Al": {"Vzz_1e21_V_per_m2": 3.33, "asymmetry": 0.0, "Vzz_axis": "along c", "isotope": "27Al", "quadrupole_coupling_size_MHz": 11.8, "highest_NQR_line_MHz": 3.55}}}, "structure": {"cell": {"a": 4.303, "c": 8.899}, "sites": [["Y", "1a", 0, 0, 0], ["Sc", "1d", "1/3", "2/3", 0.5], ["Pd", "2g", 0, 0, 0.3405], ["Pd", "2h", "1/3", "2/3", 0.1783], ["Al", "2i", "2/3", "1/3", 0.2629]], "relaxed_in": "r²SCAN", "starting_structure": "a calculated one from the Open Quantum Materials Database"}, "ground_state": {"method": "r²SCAN", "program": "our DFT code", "energy_above_hull_meV_per_atom": 23, "magnetic_order": "none"}, "notes_on_the_results": {"notes": ["By Löwdin's projections, Al's p orbital along the axis of Vzz holds 0.69 electrons, and the two across it 0.83 each on average. These counts move charge from anions to cations, so they compare only between sites with like neighbours, and to about 0.03 electron. In our tests an imbalance of under 0.2 electron followed the gradient poorly.", "The gradient at Pd1 and Pd2 is what is left of large parts that cancel. In our repeats of gradients over 0.3 × 10²¹ V/m² that passed our other checks, our DFT code's and VASP's sizes differed by over a quarter at 3 of 36 sites of Pd and 12 of 55 of Pt.", "At Y, Sc, Pd1 and Pd2, a coarser mesh of k-points may change the gradient by up to a quarter, or by 0.04 × 10²¹ V/m² where it is small."]}, "run_times": {"this_property": ["Our DFT code, r²SCAN single point with electric field gradients (8 atoms, 3,249 k-points): 13 s on 16 vCPUs (AMD EPYC).", "Our DFT code, r²SCAN single point with electric field gradients (8 atoms, 1,575 k-points): 31 s on 4 vCPUs (AMD EPYC).", "Our DFT code, r²SCAN single point (8 atoms, 864 k-points): 23 s on 4 vCPUs (AMD EPYC).", "Together these used 7.1 vCPU-minutes."]}}